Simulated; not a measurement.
{"formula": "KSb(SO4)2", "space_group": "P2_1/c", "property": "relaxed structure and formation energy", "method": {"name": "r²SCAN", "program": "dft", "known_error": "On oxides and halides in our tests, it missed measured formation enthalpies by 0.07 eV per atom and volumes by 1% on average. Its competing phases and elements may have used any of our builds. Put on one zero, their energies agreed within 0.13 meV per atom in nine of ten, but about one magnetic run in fifty ended in another state."}, "notes": ["A learned potential took the relaxation's first steps, and DFT finished it. No distortion of lower symmetry was looked for, except any that an order of spins or orbitals brings, so the crystal may be unstable against one.", "The values with spin–orbit coupling rest on a further run, with no atom moved. All the others leave it out.", "The hull is built from a list of measured and predicted phases of these elements, in the same method. Most of those were relaxed by a learned potential and then loosely by DFT, which in a few left the potential's cell as it was.", "A label such as S1 counts that element's sites, in the structure's order.", "Our list of phases has no other structure of this formula, so none was compared.", "The gap in r²SCAN is typically 20 to 30% too narrow, by our tests."], "values": {"formation_energy_eV_per_atom": -1.614, "energy_above_hull_meV_per_atom": 0, "cohesive_energy_eV_per_atom": 4.28, "band_gap_eV": 4.88, "gap_is_direct": false, "least_direct_gap_eV": 4.91, "density_g_per_cm3": 3.4, "volume_Å3_per_atom": 14.35, "magnetic_order": "none", "formation_energy_with_spin_orbit_eV_per_atom": -1.61, "band_gap_with_spin_orbit_eV": 4.81, "least_direct_gap_with_spin_orbit_eV": 4.84, "dimensions_of_bonding": 3, "is_polar": false, "nearest_neighbours_Å": {"S–O": 1.44, "Sb–O": 2.03, "K–O": 2.75}, "neighbours": {"K": "10 O at 2.75 to 3.15 Å [2 more O at 3.60 to 3.68 Å]", "Sb": "5 O (4 at 2.03 to 2.28 and 1 at 2.79 Å) [2 more O at 3.11 to 3.19 Å]", "S1 and S2": "4 O at 1.44 to 1.56 Å", "O1": "1 S at 1.45 Å and 3 K (1 at 2.78, 1 at 2.87 and 1 at 2.89 Å)", "O2 and O5": "1 S at 1.44 Å and 2 K at 2.75 to 3.03 Å", "O3 and O4": "1 S at 1.50 to 1.56 Å, 1 Sb at 2.04 to 2.28 Å (S–O–Sb 123 to 128°) and 1 K at 3.06 to 3.11 Å", "O6": "1 S at 1.55 Å, 1 Sb at 2.03 Å (S–O–Sb 129°) and 1 K at 3.15 Å", "O7": "1 S at 1.46 Å and 1 Sb at 2.79 Å (S–O–Sb 115°)", "O8": "1 S at 1.51 Å and 1 Sb at 2.18 Å (S–O–Sb 127°)"}, "shortest_distances_of_other_pairs_Å": {"K–S": 3.48}, "lowest_mixture_of_other_formulas": [{"formula": "Sb2O(SO4)2", "space_group": "P4_12_12", "share_of_atoms": 0.542, "formation_energy_eV_per_atom": -1.409, "structure_is_from": "the Materials Project"}, {"formula": "K2S2O7", "space_group": "C2/c", "share_of_atoms": 0.458, "formation_energy_eV_per_atom": -1.808, "structure_is_from": "the Materials Project"}], "energy_above_that_mixture_meV_per_atom": -22}, "measured": ["Measured on K2Sb2(SO4)4 (phase not stated): density 3.3396 g/cm³ (277 K)."], "structure": {"cell": {"a": 10.673, "b": 7.284, "c": 8.863, "beta": 91.33}, "sites": [["K", "4e", 0.1106, 0.1652, 0.3161], ["Sb", "4e", 0.3718, 0.7153, 0.699], ["S", "4e", 0.1478, 0.6942, 0.4293], ["S", "4e", 0.3808, 0.2042, 0.0779], ["O", "4e", 0.0389, 0.6873, 0.9319], ["O", "4e", 0.1351, 0.5401, 0.3275], ["O", "4e", 0.1853, 0.635, 0.5862], ["O", "4e", 0.2607, 0.6849, 0.8819], ["O", "4e", 0.2647, 0.196, 0.5801], ["O", "4e", 0.381, 0.0625, 0.209], ["O", "4e", 0.4059, 0.1115, 0.9363], ["O", "4e", 0.4896, 0.1729, 0.6203]], "relaxed_in": "r²SCAN", "before_relaxation": {"source": "a calculated one from the Materials Project", "space_group": "P2_1/c", "cell": {"a": 10.929, "b": 7.424, "c": 9.031, "beta": 91.8}, "sites": [["K", "4e", 0.1126, 0.1674, 0.3167], ["Sb", "4e", 0.3684, 0.7147, 0.7039], ["S", "4e", 0.1474, 0.6943, 0.4314], ["S", "4e", 0.3826, 0.2005, 0.0777], ["O", "4e", 0.0407, 0.6877, 0.9326], ["O", "4e", 0.1346, 0.5413, 0.332], ["O", "4e", 0.1847, 0.6378, 0.5872], ["O", "4e", 0.2587, 0.6849, 0.8848], ["O", "4e", 0.2711, 0.1944, 0.5836], ["O", "4e", 0.3814, 0.0612, 0.2093], ["O", "4e", 0.402, 0.1086, 0.9377], ["O", "4e", 0.4933, 0.1827, 0.6175]]}}, "notes_on_the_results": {"notes": ["Through its 5 O, Sb shares corners with 5 S. Through its 4 O, S1 shares corners with 2 Sb. Through its 4 O, S2 shares corners with 3 Sb. That count leaves out K.", "The formation energy is relative to bcc K, rhombohedral Sb, orthorhombic S₈ and O₂ molecules.", "The relaxed crystal is itself among the listed phases, one from the Materials Project, and the Materials Project or the COD lists a sample in its space group.", "No moments survive from a start with parallel spins.", "The band gap is indirect, from a point near k = (0.42, 0, −0.39) to the zone-boundary point k = (0.5, 0.5, 0). The least direct gap lies at a point near k = (0, 0.41, 0). Here k is in the reciprocal axes of the conventional cell."]}, "run_times": {"relaxation_and_ground_state": ["The learned potential PET-MAD, first guess at the structure, which DFT may not use (48 atoms): 21 s on 4 vCPUs (AMD EPYC).", "r²SCAN single point, 2 runs (48 atoms): 18 s (18 k-points, spin-polarised) and 23 s (75 k-points) on 16 vCPUs (AMD EPYC).", "r²SCAN single point (48 atoms, 12 k-points): 18 s on 4 vCPUs (AMD EPYC).", "r²SCAN relaxation (48 atoms, 18 k-points, 8 steps): 25 s on 16 vCPUs (AMD EPYC).", "r²SCAN single point with band energies, 3 runs (48 atoms, 18 k-points): from 23 s (bands at 35 k-points) to 29 s (bands at 48 k-points) on 16 vCPUs (AMD EPYC), summing to 80 s.", "r²SCAN+SOC single point with band energies (48 atoms, 12 k-points, bands at 15 k-points): 43 s on 16 vCPUs (AMD EPYC).", "Together these used 53 vCPU-minutes."]}}